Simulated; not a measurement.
{"formula": "Nd2Co3Al9", "space_group": "Cmcm", "property": "relaxed structure and formation energy", "method": {"name": "r²SCAN", "program": "our DFT code", "known_error": "On compounds of trivalent lanthanides with 4f in the core in our tests, it missed measured volumes by 1.5% and five formation enthalpies by 0.1 eV per atom on average. Its competing phases and elements may have used one too. Put on one zero, their energies agreed within 0.13 meV per atom in nine of ten, but about one magnetic run in fifty ended in another state."}, "notes": ["A learned potential took the relaxation's first steps, and DFT finished it. No distortion of lower symmetry was looked for, except any that an order of spins or orbitals brings, so the crystal may be unstable against one.", "The hull is built from a list of measured and predicted phases of these elements, in the same method. Most of those were relaxed by a learned potential and then loosely by DFT, which in a few left the potential's cell as it was.", "The states at the Fermi level are averaged over about 0.1 eV.", "A label such as Co1 counts that element's sites, in the structure's order.", "The formation energy is relative to double hcp Nd, ferromagnetic fcc Co (lower in r²SCAN than its usual form) and fcc Al.", "Our list of phases has no other structure of this formula, so none was compared.", "Nd is calculated as trivalent, with its 4f electrons held in the core, so their moment and levels are left out. Its PAW file is pslibrary's, regenerated with an added f projector that was set by agreement with VASP.", "Holding 4f in the core leaves false steps in formation energy from one lanthanide to the next. The energy above the hull mostly cancels these steps. r²SCAN puts the magnetic metals Cr, Fe and Co too low in energy beside many of their compounds, so one that has been made can seem unstable, most of all where that element is among its competing phases. In our tests, the formation energies of CoSb, Co₂P, Zr₂Co, HfCo₂, FeGe, FeSi and Cr₃Si lay about 0.1 to 0.2 eV per atom above measured ones, but those of Pt's alloys with Cr or Fe (CrPt₃, FePt, FePt₃ and Fe₃Pt) lay about as far below. A frozen 4f shell overstates the lanthanides' contraction."], "values": {"formation_energy_eV_per_atom": -0.487, "energy_above_hull_meV_per_atom": 24, "band_gap_eV": 0.0, "states_at_fermi_level_per_eV_per_atom": 0.45, "unenhanced_sommerfeld_coefficient_mJ_per_K2_per_mol_of_atoms": 1.06, "density_g_per_cm3": 5.21, "volume_Å3_per_atom": 16.11, "magnetic_order_without_4f_moments": "none", "dimensions_of_bonding": 3, "is_polar": false, "nearest_neighbours_Å": {"Co–Al": 2.51, "Nd–Al": 3.0}, "neighbours": {"Nd": "11 Al at 3.00 to 3.14 Å and 6 Co (2 at 3.36, 2 at 3.43 and 2 at 3.44 Å)", "Co1": "8 Al (2 at 2.52, 2 at 2.54 and 4 at 2.57 Å) and 4 Nd at 3.36 Å [icosahedron]", "Co2": "8 Al at 2.51 to 2.58 Å", "Al1 and Al3": "2 Co at 2.52 to 2.54 Å, 8 Al at 2.71 to 3.10 Å and 2 Nd at 3.00 to 3.11 Å", "Al2": "3 Co (1 at 2.52 and 2 at 2.53 Å), 8 Al at 2.58 to 3.10 Å and 2 Nd at 3.14 Å", "Al4": "3 Co (1 at 2.51, 1 at 2.57 and 1 at 2.58 Å), 5 Al at 2.66 to 2.84 Å and 3 Nd (1 at 3.01 and 2 at 3.04 Å)"}, "lowest_mixture_of_other_formulas": [{"formula": "NdCoAl4", "space_group": "Pmma", "share_of_atoms": 0.857, "formation_energy_eV_per_atom": -0.507, "structure_is_from": "the Materials Project"}, {"formula": "CoAl", "space_group": "Pm-3m", "share_of_atoms": 0.143, "formation_energy_eV_per_atom": -0.537, "structure_is_from": "the Materials Project"}], "energy_above_that_mixture_meV_per_atom": 24}, "structure": {"cell": {"a": 12.775, "b": 7.516, "c": 9.397}, "sites": [["Nd", "8g", 0.1601, 0.1681, 0.25], ["Co", "4a", 0, 0, 0], ["Co", "8e", 0.33, 0, 0], ["Al", "4c", 0, 0.871, 0.25], ["Al", "8f", 0, 0.3331, 0.033], ["Al", "8g", 0.1059, 0.556, 0.25], ["Al", "16h", 0.1679, 0.1674, 0.5699]], "relaxed_in": "r²SCAN", "before_relaxation": {"source": "a calculated one from the Materials Project", "space_group": "Cmcm", "cell": {"a": 12.969, "b": 7.612, "c": 9.553}, "sites": [["Nd", "8g", 0.1611, 0.1674, 0.25], ["Co", "4a", 0, 0, 0], ["Co", "8e", 0.3298, 0, 0], ["Al", "4c", 0, 0.8719, 0.25], ["Al", "8f", 0, 0.3336, 0.0397], ["Al", "8g", 0.1061, 0.5556, 0.25], ["Al", "16h", 0.1674, 0.1678, 0.5703]]}}, "notes_on_the_results": {"notes": ["The relaxed crystal is itself among the listed phases, one from the Materials Project, and the Materials Project or the COD lists a sample in its space group.", "No lower state came from starting with parallel or opposed spins."]}, "run_times": {"relaxation_and_ground_state": ["The learned potential PET-OMat, first guess at the structure, which DFT may not use (28 atoms): 7 s on 4 vCPUs (AMD EPYC).", "Our DFT code, r²SCAN single point (28 atoms, 3×3×3 k-mesh, spin-polarised): 40 s on 4 vCPUs (AMD EPYC).", "Our DFT code, r²SCAN single point, 12 runs: from 13 s (28 atoms, 72 k-points, spin-polarised, light settings) to 50 s (56 atoms, 36 k-points, spin-polarised, light settings) on 16 vCPUs (AMD EPYC), summing to 4.5 min.", "Our DFT code, r²SCAN relaxation (28 atoms, 96 k-points, 6 steps): 21 s on 16 vCPUs (AMD EPYC).", "Our DFT code, r²SCAN single point with band energies (28 atoms, 96 k-points, bands at 106 k-points): 26 s on 16 vCPUs (AMD EPYC).", "Together these used 88 vCPU-minutes."]}}